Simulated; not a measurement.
{"material": "amorphous SiO₂/largely crystalline HfO₂ with an oxide layer of 50% Al and 50% Zr", "family": "dipole layers between amorphous silica and largely crystalline hafnia", "design": {"dopant": "Al", "codopant": "Zr", "share": 50}, "added_cations_1e14_per_cm2": {"Al": 3.63, "Zr": 3.63}, "method": "Learned potentials made this structure. NEP89 quenched the two films, and PET-MAD relaxed them, and then, with every mass set to 25 u, melted the middle of the stack at 5000 K, held it at 3200 K for 4.5 ps, cooled it to 1400 K in 9 ps and then to 100 K, and relaxed it. r²SCAN at 500 eV (PAW, Γ point, dipole correction) then relaxed it for up to 12 steps, towards 0.12 eV/Å. Atoms tagged 0 stayed where the potentials put them, and those tagged 2 moved as one body. The undoped stacks' and crystalline oxides' values were calculated beforehand in the DFT code, with the same PAW files. A threshold shift is the vacuum step of a blank, which is the same stack with a layer of HfO₂, less this stack's.", "check_against_measurements": "This method missed its check: for six elements, differences between mean shifts were 0.32 V off, where 0.25 was allowed and predicting no change gives 0.44. That supports a large change's direction, and not its size. The other quantities are unchecked. Measured with Al alone, in other stacks: +40 mV for each 10¹⁴/cm² (Suarez-Segovia et al., IEEE Electron Device Letters), and +0.12 V for 0.56 nm of its oxide (Zheng et al., IEEE Transactions on Electron Devices, 2022). No measured shift was compared for Zr.", "limits": "There is no silicon channel, gate metal or fixed charge, and the layer was put at the interface by hand. The potentials have no explicit long-range electrostatics. PET-MAD's energies favour large dipoles more than r²SCAN's do, so it probably exaggerates differences between layers. The slab's free faces can set its gap. The melt's height is fixed by an assumed volume for each oxide, which the added thickness mostly repeats.", "note": "This is one small glass. Its step scatters from glass to glass by 0.6 to 1.2 V, depending on the layer, so only the mean of many is a prediction. A state's shares are as the DFT code divides it among the atoms, and another division would give other shares.", "zero_of_the_shifts": "The blank only adds HfO₂ to HfO₂, which should shift nothing, yet its vacuum step lies 0.26 ± 0.05 V from that of the stack with no layer, for an unknown cause. So the zero of these shifts is unsure by about that much, and those from the blank were mostly more negative than the measured ones.", "threshold_shift_of_all_cells_V": {"mean": 0.092, "standard_error": 0.076, "cells": 128, "mean_from_the_stack_with_no_layer": 0.357}, "r2SCAN": {"vacuum_step_hafnia_less_silica_eV": -1.722, "slab_gap_eV": 2.712, "highest_filled_state_shares": {"O": 0.93, "Si": 0.07, "Hf": 0.0, "Zr": 0.0, "Al": 0.0}, "lowest_empty_state_shares": {"O": 0.37, "Si": 0.01, "Hf": 0.32, "Zr": 0.3, "Al": 0.0}, "threshold_shift_V": 0.715, "largest_force_left_eV_per_angstrom": 0.118, "dopants": {"Al": {"effective_coordination_number": 4.17, "oxygen_bond_angstrom": 1.822, "share_of_its_oxygens_on_Si": 0.14, "share_of_its_oxygens_on_Hf": 0.86}, "Zr": {"effective_coordination_number": 5.58, "oxygen_bond_angstrom": 2.105, "share_of_its_oxygens_on_Si": 0.14, "share_of_its_oxygens_on_Hf": 0.86}}, "Si_O_Si_bridges": 45, "oxygens_on_one_Si": 6, "O_O_bonds": 0}, "structure_from_the_learned_potentials": {"cell_angstrom": [10.5, 10.5, 29.0], "elements": "O Si O Si O O O O O O Si O Si O O O O Si O Si O O O Si O O Si O O O O Si Si Si O O Si O Si O O O O O O O Si Si Si O Si O Si Si O Si O O O O Si O Si Si O O O O O O Si O O Hf O O Hf Hf Hf Hf O Hf O O Hf O Hf Hf Hf Hf O Hf O O O Hf O O Hf Hf O O O O O O O O O O O Hf Hf O O O O O Hf O Hf Hf O Hf Hf O O O Hf O O O O O O O Hf O O O O O O O O O O Zr O Al O O O Zr O Zr O O Al Al O O Zr O O Al", "tags": "0111001110100100101001000110011000001110001100011101000001111011111110112112122221121222211112211221122221221212112122212112111222211211111212111111111111111111111111", "positions_angstrom": [[3.092, 1.121, 7.714], [8.354, 8.504, 10.506], [5.372, 6.133, 9.906], [5.168, 9.305, 12.431], [2.183, 6.984, 5.923], [3.866, 6.94, 7.964], [1.553, 2.198, 9.722], [9.683, 8.414, 9.585], [2.019, 0.47, 12.324], [9.058, 6.115, 8.632], [2.284, 9.786, 11.267], [5.565, 9.463, 7.556], [1.804, 0.98, 8.68], [0.205, 6.388, 10.814], [3.583, 2.873, 5.9], [0.832, 9.074, 6.562], [9.746, 3.344, 10.155], [8.568, 6.41, 7.122], [2.051, 10.208, 9.706], [7.041, 9.083, 8.117], [3.903, 4.361, 8.197], [10.384, 7.027, 13.41], [1.005, 6.893, 8.235], [4.42, 4.039, 6.683], [9.868, 6.897, 6.232], [5.771, 7.874, 12.037], [7.692, 0.432, 11.738], [9.535, 0.22, 5.553], [8.294, 2.97, 8.183], [0.046, 2.003, 12.137], [3.826, 9.405, 11.569], [8.001, 0.454, 6.086], [0.483, 0.132, 6.288], [3.167, 1.306, 6.109], [6.786, 10.088, 5.348], [8.024, 4.979, 6.499], [2.814, 4.99, 11.668], [6.581, 5.562, 12.341], [7.04, 4.026, 12.29], [7.524, 7.674, 7.364], [7.779, 2.079, 5.908], [0.487, 0.898, 7.735], [7.062, 9.097, 9.698], [8.675, 3.898, 12.608], [7.997, 10.326, 7.615], [5.934, 3.531, 6.89], [3.774, 6.914, 6.319], [8.252, 2.8, 9.817], [0.639, 2.909, 10.839], [1.313, 8.563, 11.689], [7.532, 3.424, 6.831], [4.159, 4.352, 12.087], [3.947, 5.738, 9.07], [5.308, 9.598, 5.959], [4.627, 8.132, 5.608], [0.841, 7.464, 6.711], [4.285, 0.281, 5.541], [8.038, 1.256, 10.363], [6.145, 0.043, 12.042], [10.033, 2.594, 14.521], [9.287, 2.509, 13.074], [4.343, 5.45, 5.855], [10.3, 6.898, 9.346], [6.287, 6.611, 11.159], [7.074, 3.56, 10.694], [2.22, 6.234, 12.585], [1.498, 3.981, 11.627], [2.793, 5.68, 10.151], [8.188, 1.323, 13.001], [1.712, 0.873, 5.477], [0.908, 7.057, 12.145], [0.062, 1.288, 19.803], [3.787, 3.089, 21.645], [6.743, 1.245, 17.794], [2.837, 5.363, 16.646], [8.988, 8.335, 23.6], [9.15, 9.861, 16.075], [10.285, 3.084, 23.228], [2.373, 8.337, 22.127], [5.037, 3.085, 23.229], [6.508, 10.085, 21.837], [9.535, 6.694, 15.124], [7.792, 8.454, 20.052], [9.037, 6.584, 21.642], [9.183, 10.06, 19.517], [8.988, 1.337, 23.599], [10.284, 6.584, 23.227], [10.286, 10.084, 23.228], [7.622, 1.334, 22.124], [1.325, 4.71, 17.689], [0.099, 10.282, 17.671], [3.92, 3.273, 19.576], [2.399, 8.512, 19.821], [9.037, 10.083, 21.642], [3.739, 8.337, 23.603], [9.464, 6.473, 19.508], [2.827, 5.05, 19.811], [3.738, 4.841, 23.604], [2.372, 4.838, 22.128], [6.482, 8.215, 18.458], [5.124, 6.294, 17.991], [0.929, 4.835, 23.65], [3.738, 1.338, 23.602], [8.988, 4.836, 23.6], [1.26, 6.586, 21.839], [8.098, 3.202, 18.053], [9.038, 3.085, 21.641], [6.181, 8.334, 23.648], [0.088, 2.806, 17.562], [6.51, 3.084, 21.839], [4.928, 8.011, 19.753], [5.036, 10.084, 23.229], [4.044, 10.014, 16.047], [10.273, 8.382, 19.503], [6.18, 1.334, 23.65], [7.856, 6.539, 18.192], [1.259, 3.085, 21.84], [1.259, 10.087, 21.84], [7.623, 4.834, 22.124], [7.916, 1.277, 19.856], [2.372, 1.336, 22.128], [9.364, 3.001, 19.578], [0.79, 6.565, 18.302], [7.622, 8.335, 22.125], [3.885, 9.869, 19.608], [10.296, 8.114, 16.387], [8.15, 5.275, 14.909], [3.787, 10.086, 21.644], [5.036, 6.584, 23.228], [6.508, 6.584, 21.837], [3.788, 6.588, 21.644], [5.587, 2.759, 18.621], [8.286, 1.308, 16.3], [0.93, 8.335, 23.652], [5.658, 8.613, 16.598], [2.629, 0.636, 15.188], [6.617, 4.723, 18.439], [2.577, 3.032, 18.083], [7.995, 4.769, 20.032], [0.93, 1.334, 23.652], [6.392, 3.517, 13.686], [6.18, 4.834, 23.65], [5.67, 10.245, 18.822], [2.903, 1.32, 19.975], [8.55, 9.54, 11.727], [5.352, 0.873, 16.446], [5.084, 9.184, 14.111], [1.424, 1.362, 18.312], [7.959, 9.754, 17.846], [4.088, 6.565, 16.517], [10.488, 4.654, 19.498], [5.426, 6.381, 15.169], [10.268, 5.053, 16.281], [1.322, 8.427, 17.907], [7.981, 8.244, 15.115], [8.842, 3.471, 16.129], [5.296, 4.845, 20.004], [10.334, 10.29, 14.552], [6.2, 8.024, 15.034], [4.256, 6.298, 19.838], [3.078, 8.087, 16.624], [7.838, 7.016, 10.814], [1.151, 1.027, 13.96], [6.651, 4.093, 16.432], [2.837, 10.317, 17.838], [6.392, 4.85, 14.853]]}, "structure_after_r2SCAN": {"cell_angstrom": [10.5, 10.5, 29.0], "elements": "O Si O Si O O O O O O Si O Si O O O O Si O Si O O O Si O O Si O O O O Si Si Si O O Si O Si O O O O O O O Si Si Si O Si O Si Si O Si O O O O Si O Si Si O O O O O O Si O O Hf O O Hf Hf Hf Hf O Hf O O Hf O Hf Hf Hf Hf O Hf O O O Hf O O Hf Hf O O O O O O O O O O O Hf Hf O O O O O Hf O Hf Hf O Hf Hf O O O Hf O O O O O O O Hf O O O O O O O O O O Zr O Al O O O Zr O Zr O O Al Al O O Zr O O Al", "tags": "0111001110100100101001000110011000001110001100011101000001111011111110112112122221121222211112211221122221221212112122212112111222211211111212111111111111111111111111", "positions_angstrom": [[3.092, 1.121, 7.714], [8.356, 8.471, 10.501], [5.37, 6.143, 9.903], [5.142, 9.323, 12.288], [2.183, 6.984, 5.923], [3.866, 6.94, 7.964], [1.581, 2.224, 9.686], [9.691, 8.393, 9.598], [2.102, 0.434, 12.275], [9.058, 6.115, 8.632], [2.285, 9.75, 11.202], [5.565, 9.463, 7.556], [1.804, 0.98, 8.68], [0.214, 6.331, 10.783], [3.583, 2.873, 5.9], [0.832, 9.074, 6.562], [9.756, 3.387, 10.095], [8.568, 6.41, 7.122], [1.995, 10.193, 9.667], [7.041, 9.083, 8.117], [3.903, 4.361, 8.197], [10.34, 7.046, 13.307], [1.005, 6.893, 8.235], [4.42, 4.039, 6.683], [9.868, 6.897, 6.232], [5.798, 7.865, 12.068], [7.693, 0.41, 11.683], [9.535, 0.22, 5.553], [8.294, 2.97, 8.183], [0.011, 1.932, 11.995], [3.844, 9.342, 11.367], [8.001, 0.454, 6.086], [0.483, 0.132, 6.288], [3.167, 1.306, 6.109], [6.786, 10.088, 5.348], [8.024, 4.979, 6.499], [2.811, 4.949, 11.679], [6.545, 5.51, 12.315], [6.982, 3.96, 12.178], [7.524, 7.674, 7.364], [7.779, 2.079, 5.908], [0.487, 0.898, 7.735], [7.064, 9.068, 9.697], [8.623, 3.815, 12.458], [7.997, 10.326, 7.615], [5.934, 3.531, 6.89], [3.774, 6.914, 6.319], [8.264, 2.808, 9.791], [0.635, 2.917, 10.78], [1.338, 8.523, 11.634], [7.532, 3.424, 6.831], [4.136, 4.314, 12.137], [3.947, 5.738, 9.07], [5.308, 9.598, 5.959], [4.627, 8.132, 5.608], [0.841, 7.464, 6.711], [4.285, 0.281, 5.541], [8.084, 1.267, 10.348], [6.128, 0.051, 11.902], [10.042, 2.653, 14.361], [9.269, 2.454, 12.948], [4.343, 5.45, 5.855], [10.304, 6.883, 9.337], [6.281, 6.601, 11.16], [7.014, 3.546, 10.58], [2.201, 6.198, 12.582], [1.489, 3.935, 11.643], [2.804, 5.643, 10.162], [8.177, 1.262, 12.975], [1.712, 0.873, 5.477], [0.914, 7.028, 12.096], [0.082, 1.325, 19.523], [3.822, 3.112, 21.343], [6.732, 1.286, 17.533], [2.741, 5.403, 16.345], [9.022, 8.358, 23.297], [9.112, 9.92, 15.794], [10.319, 3.107, 22.926], [2.408, 8.36, 21.825], [5.071, 3.108, 22.927], [6.543, 10.108, 21.535], [9.426, 6.729, 14.97], [7.856, 8.434, 19.747], [9.071, 6.606, 21.34], [9.217, 10.11, 19.216], [9.022, 1.36, 23.297], [10.319, 6.607, 22.925], [10.32, 10.106, 22.926], [7.656, 1.357, 21.822], [1.276, 4.734, 17.43], [0.081, 10.336, 17.397], [3.904, 3.306, 19.279], [2.46, 8.46, 19.545], [9.071, 10.106, 21.34], [3.773, 8.36, 23.301], [9.437, 6.539, 19.206], [2.808, 5.082, 19.514], [3.773, 4.864, 23.301], [2.407, 4.86, 21.826], [6.495, 8.264, 18.178], [5.026, 6.302, 17.716], [0.963, 4.858, 23.348], [3.773, 1.361, 23.3], [9.023, 4.859, 23.298], [1.294, 6.609, 21.536], [8.055, 3.255, 17.781], [9.073, 3.108, 21.339], [6.216, 8.357, 23.345], [0.056, 2.845, 17.329], [6.544, 3.107, 21.537], [4.974, 8.036, 19.484], [5.07, 10.107, 22.926], [4.003, 10.059, 15.815], [10.314, 8.44, 19.232], [6.215, 1.357, 23.348], [7.833, 6.58, 17.849], [1.294, 3.108, 21.538], [1.294, 10.11, 21.537], [7.657, 4.857, 21.822], [7.939, 1.312, 19.56], [2.406, 1.359, 21.826], [9.379, 3.041, 19.265], [0.743, 6.602, 18.004], [7.656, 8.358, 21.822], [3.9, 9.873, 19.329], [10.217, 8.172, 16.172], [8.057, 5.314, 14.669], [3.822, 10.109, 21.342], [5.07, 6.607, 22.926], [6.543, 6.607, 21.535], [3.822, 6.61, 21.341], [5.57, 2.793, 18.354], [8.244, 1.356, 16.045], [0.965, 8.358, 23.349], [5.621, 8.646, 16.367], [2.566, 0.814, 15.185], [6.575, 4.771, 18.164], [2.56, 3.066, 17.79], [7.992, 4.828, 19.73], [0.965, 1.357, 23.35], [6.364, 3.42, 13.564], [6.215, 4.856, 23.348], [5.69, 10.281, 18.586], [2.915, 1.346, 19.678], [8.54, 9.518, 11.711], [5.335, 0.886, 16.21], [4.977, 9.266, 13.947], [1.434, 1.39, 18.012], [7.957, 9.798, 17.576], [4.006, 6.587, 16.236], [10.473, 4.709, 19.243], [5.344, 6.43, 14.912], [10.161, 5.094, 16.079], [1.295, 8.461, 17.635], [7.91, 8.314, 14.866], [8.747, 3.541, 15.863], [5.278, 4.884, 19.733], [10.401, 10.386, 14.375], [6.132, 8.06, 14.795], [4.234, 6.341, 19.526], [3.024, 8.117, 16.327], [7.835, 6.989, 10.831], [1.207, 1.163, 13.836], [6.561, 4.156, 16.184], [2.82, 10.294, 17.612], [6.288, 4.888, 14.585]]}, "run_times": ["melt and quench of 2 cells with the learned potential PET-MAD, 64 runs (166 atoms): 2,160 to 4,729 s each on 4 vCPUs (Intel Xeon).", "r²SCAN relaxation, 128 runs (166 atoms): 83 to 837 s each on 16 vCPUs (AMD EPYC, Intel Xeon).", "HSE06 single point, 4 runs (166 atoms): 379 to 714 s each on 16 vCPUs (AMD EPYC, Intel Xeon)."]}